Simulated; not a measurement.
{"formula": "Ti2Co2Pd", "space_group": "P4/mbm", "property": "plasma frequency and Fermi velocity", "method": {"name": "r²SCAN", "program": "The DFT code and BoltzTraP2 26.3.1", "known_error": "In our tests on 28 metals, its plasma frequencies missed the measured ones by 13% in the median and were mostly too high, most of all in the magnets Fe and FeSn, at 1.7 and 2.6 times the measured."}, "notes": ["BoltzTraP2 interpolated the bands from 1665 irreducible k-points. The sums over the Fermi surface are at 300 K, without spin–orbit coupling. The plasma frequency is Drude's, unscreened. All electrons are taken to have one mean free path λ, which isn't calculated. Correlations that make electrons heavier are left out.", "These are the figures of the magnetic order that is given, and can change much with that order.", "The remaining notes are on the crystal's structure and ground state.", "r²SCAN puts the magnetic metals Cr, Fe and Co too low in energy beside many of their compounds, so one that has been made can seem unstable, most of all where that element is among its competing phases.", "r²SCAN can give a metal moments that are too large, or that the real one lacks, and can choose the wrong order."], "values": {"plasma_frequency_eV": 2.29, "rms_fermi_velocity_1e5_m_per_s": 2.33, "resistivity_times_mean_free_path_1e-16_ohm_m2": 23.7, "lowest_plasma_frequency_eV": 2.27, "highest_plasma_frequency_eV": 2.31, "resistivity_times_mean_free_path_along_best_axis_1e-16_ohm_m2": 23.2, "resistivity_times_mean_free_path_along_worst_axis_1e-16_ohm_m2": 24.5}, "structure": {"cell": {"a": 6.768, "c": 2.958}, "sites": [["Ti", "4g", 0.1772, 0.6772, 0], ["Co", "4h", 0.378, 0.878, 0.5], ["Pd", "2b", 0, 0, 0.5]], "relaxed_in": "r²SCAN", "starting_structure": "a calculated one from the Alexandria database"}, "ground_state": {"method": "r²SCAN", "program": "dft", "energy_above_hull_meV_per_atom": 126, "magnetic_order": "antiferromagnetic"}, "notes_on_the_results": {"notes": ["The plasma frequency is 2.31 eV in the ab plane and 2.27 along c, with a root mean square of 2.29. On their own k-mesh, these sums have 0.50 states per eV and atom at the Fermi level.", "The resistivity times λ is 23.2 × 10⁻¹⁶ Ω m² in the ab plane and 24.5 along c, with a harmonic mean of 23.7."]}, "run_times": {"this_property": ["r²SCAN single point with band energies, 11 runs (10 atoms, 648 k-points, spin-polarised): from 15 s (bands at 97 k-points) to 43 s (bands at 416 k-points) on 16 vCPUs (AMD EPYC), summing to 5.2 min.", "BoltzTraP2, band interpolation and Boltzmann transport, 4 runs (10 atoms): from 4 s (16 bands, 97 irreducible k-points) to 24 s (18 bands, 1,665 irreducible k-points) on 4 vCPUs (AMD EPYC), summing to 41 s.", "Together these used 85 vCPU-minutes."]}}